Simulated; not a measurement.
{"formula": "C10H8Br4N2Pt", "space_group": "Pc", "property": "spin–orbit splittings at the band edges", "method": {"name": "r²SCAN with spin–orbit coupling", "program": "dft", "known_error": "In our tests on 11 semiconductors with no atom heavier than tellurium, r²SCAN's split-off energies were typically 5% under the measured ones (in Carrier and Wei, arXiv:cond-mat/0403409), while its gaps are usually too narrow, and its spin splittings have had only one test against measurement (Sakano et al., arXiv:1205.3005)."}, "notes": ["The bands, and so the gap, were made self-consistent with spin–orbit coupling, with no atom moved.", "Coordinates of k are in the reciprocal axes of the conventional cell.", "The remaining notes are on the crystal's structure and ground state.", "In a crystal of molecules, the gap in r²SCAN+rVV10 was typically 35 to 45% narrower than by G₀W₀ in our tests."], "values": {"r²SCAN_gap_without_the_coupling_eV": 2.2, "r²SCAN_gap_with_the_coupling_eV": 2.14, "valence_top_at": "near k = (0, 0, 0.08)", "conduction_bottom_at": "near k = (0, 0.5, 0.08)", "valence_spin_splitting_meV": 15, "valence_spin_splitting_coefficient_α_eV_Å": 0.19, "conduction_spin_splitting_meV": 11, "conduction_spin_splitting_coefficient_α_eV_Å": 0.13}, "structure": {"cell": {"a": 8.271, "b": 6.841, "c": 13.307, "beta": 114.57}, "sites": [["N", "2a", 0, 0.0296, 0], ["N", "2a", 0.0031, 0.3629, 0.1012], ["H", "2a", 0.1138, 0.3743, 0.4048], ["H", "2a", 0.1228, 0.2272, 0.7498], ["H", "2a", 0.4196, 0.2393, 0.5205], ["H", "2a", 0.4243, 0.3512, 0.7782], ["H", "2a", 0.4454, 0.0683, 0.1212], ["H", "2a", 0.4473, 0.3346, 0.1936], ["H", "2a", 0.8505, 0.1905, 0.3976], ["H", "2a", 0.8565, 0.4183, 0.6306], ["Pt", "2a", 0.7925, 0.1954, -0.0004], ["C", "2a", 0.1329, 0.2388, 0.4504], ["C", "2a", 0.1394, 0.3633, 0.7137], ["C", "2a", 0.1628, 0.1053, 0.0626], ["C", "2a", 0.1645, 0.2897, 0.1176], ["C", "2a", 0.3004, 0.1648, 0.5144], ["C", "2a", 0.3056, 0.4331, 0.7298], ["C", "2a", 0.3155, 0.0088, 0.0712], ["C", "2a", 0.3185, 0.391, 0.182], ["C", "2a", 0.9841, 0.1381, 0.4453], ["C", "2a", 0.9895, 0.4684, 0.6479], ["Br", "2a", 0.5548, 0.0202, 0.3755], ["Br", "2a", 0.5612, 0.4082, 0.0115], ["Br", "2a", 0.7921, 0.3794, 0.8374], ["Br", "2a", 0.8045, 0.0117, 0.1629]], "relaxed_in": "r²SCAN+rVV10", "starting_structure": "a measured one from the Crystallography Open Database"}, "ground_state": {"method": "r²SCAN+rVV10", "program": "dft", "energy_above_hull_meV_per_atom": 223, "magnetic_order": "none"}, "notes_on_the_results": {"notes": ["Without the coupling, neither edge is a threefold level that lies clear of the other bands, so no split-off energy is given.", "Spins at the valence edge: the band's two branches lie 15 meV apart. The edge lies 0.043 Å⁻¹ from Γ, where time reversal makes them meet, and 2.9 meV higher than the band there. Near Γ they part by 2αk, with a linear coefficient α of 0.19 eV Å roughly along [1 0 3] and next to nothing across it. The spins keep mostly to one axis, along [0 1 0]. Their component along it makes up 95% of their squared length, with each direction of k weighted by its splitting squared. Rashba's pattern makes up 64% of the spins' squared length, with the same weights.", "Spins at the conduction edge: the band's two branches lie 11 meV apart. The edge lies 0.043 Å⁻¹ from the zone-boundary point k = (0, 0.5, 0), where time reversal makes them meet, and 1.5 meV lower than the band there. Near that point they part by 2αk, with a linear coefficient α of 0.13 eV Å roughly along [1 0 1], 0.07 along [0 1 0], and next to nothing at right angles to both. The spins mix Rashba's pattern with Dresselhaus's. Their component along any one axis makes up at most 78% of their squared length, with each direction of k weighted by its splitting squared. Rashba's pattern makes up 55% of the spins' squared length, with the same weights."]}, "run_times": {"this_property": ["r²SCAN single point, 2 runs (50 atoms): 11 s (18 k-points) and 23 s (60 k-points) on 16 vCPUs (Intel Xeon).", "r²SCAN single point with band energies, 2 runs (50 atoms, 18 k-points): 27 s (bands at 30 k-points) and 29 s (bands at 45 k-points) on 16 vCPUs (Intel Xeon).", "r²SCAN+SOC single point with band energies (50 atoms, 18 k-points, with a search for the band edges over many further k-points): 3.8 min on 16 vCPUs (Intel Xeon).", "Together these used 85 vCPU-minutes."]}}